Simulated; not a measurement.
{"formula": "SrZr(PO4)2", "space_group": "P-1", "property": "point defect", "of": {"defect": "Zr on Sr's site"}, "method": {"name": "HSE06 supercell at one k-point, with the atoms held where r²SCAN left them after a search in PBEsol, and corrected for its size, with a higher spin's energy counted from its closed shell's by a second code", "program": "VASP 6.6.1, with our DFT code for the band gap and the permittivities, our DFT code for the energy of a higher spin against its closed shell, and pydefect 0.10.1 for the correction", "known_error": "This sort of defect wasn't checked systematically, but donors' levels deeper than 0.1 eV were 0.3 eV from measured ones on average, and anion vacancies' 0.5 eV. None of those checks against measurement had a state whose energy was counted from its closed shell's by a second code, as one is here."}, "notes": ["Charges from +2 to 0 were calculated, in a supercell of 96 atoms whose images lie 10.8 Å apart. There, at one mean-value k-point, away from Γ, VASP relaxed twelve defect structures with PBEsol, and then, with r²SCAN, the best at each charge that the defect held. A relaxation stops, often at its first step in the second functional, once it is predicted to gain under 4 meV more in the first or 8 meV in the second, and that gain is counted. One that runs out of steps may have up to 50 meV left. The size correction (after Kumagai and Oba) uses a static permittivity of 8.6 to 11.8 by axis.", "The remaining notes are on the crystal's structure and ground state.", "The gap in r²SCAN is typically 20 to 30% too narrow, by our tests."], "caution": "Some of these results are doubtful; see the notes after them.", "values": {"host_band_gap_eV": 6.1, "stable_charges": [2, 1, 0], "further_charges_may_be_stable": true, "transition_levels": [{"charges": "+2/+1", "above_valence_band_eV": 4.1, "below_conduction_band_eV": 2.0}, {"charges": "+1/0", "above_valence_band_eV": 5.33, "below_conduction_band_eV": 0.77}]}, "structure": {"cell": {"a": 5.143, "b": 7.753, "c": 7.911, "alpha": 92.6, "beta": 95.97, "gamma": 90.35}, "sites": [["Sr", "2i", 0.1988, 0.0241, 0.2705], ["Zr", "2i", 0.1614, 0.5268, 0.2224], ["P", "2i", 0.2847, 0.2492, 0.872], ["P", "2i", 0.2995, 0.7098, 0.6251], ["O", "2i", 0.0617, 0.6858, 0.7281], ["O", "2i", 0.0878, 0.2574, 0.7091], ["O", "2i", 0.192, 0.4175, 0.9663], ["O", "2i", 0.2387, 0.0872, 0.961], ["O", "2i", 0.2697, 0.5803, 0.4732], ["O", "2i", 0.3105, 0.8971, 0.5778], ["O", "2i", 0.4301, 0.7266, 0.1679], ["O", "2i", 0.4518, 0.3335, 0.2594]], "relaxed_in": "r²SCAN", "starting_structure": "a calculated one from the Materials Project"}, "ground_state": {"method": "r²SCAN", "program": "our DFT code", "energy_above_hull_meV_per_atom": 5, "magnetic_order": "none"}, "notes_on_the_results": {"notes": ["VASP then ran HSE06 on three of the defect's structures and on the perfect cell, with the atoms held. Those are the states that were stable in r²SCAN or might become so, with any other spin that lay lowest in PBEsol but that neither of the two could hold, and the hybrid hasn't tested any other charge. The valence-band top is the perfect cell's highest level, moved by r²SCAN's step from its k-point to the true top, and the gap of 6.1 eV is HSE06's by our DFT code.", "As the Fermi level rises through the gap, the defect's charge goes from +2 to +1, then 0. (+2/+1) lies 4.10 eV above the valence-band top and 2.00 eV below the conduction-band bottom. (+1/0) lies 5.33 eV above the valence-band top and 0.77 eV below the conduction-band bottom. No negative state was found to be stable in the gap.", "At a charge of +2, it has 8 O at 2.13 to 2.68 Å, where Sr had 9 O at 2.55 to 3.05 Å (of which 1 O is now 3.59 Å away), and lies 0.3 Å off the site, and one O atom has moved 1.0 Å towards the defect's site. At a charge of +1, with one unpaired electron and 98% of the atoms' spin on one Zr, it has 8 O at 2.23 to 2.70 Å, where Sr had 9 O at 2.55 to 3.05 Å (of which 1 O is now 3.51 Å away), and 2 O atoms have moved 0.6 to 0.8 Å off their sites. At a charge of 0, with two unpaired electrons and 61% of the atoms' spin on one Zr, it has 6 O at 2.28 to 2.54 Å, where Sr had 9 O at 2.55 to 3.05 Å (of which 3 O are now 2.83 to 3.50 Å away), and lies 0.4 Å off the site.", "Where a closed shell's last filled and first empty orbitals lay close in energy and were at least partly localised, our DFT code relaxed it in r²SCAN both without spin and as a triplet. For the charge of 0, where they lay 0.87 eV apart, the triplet was then relaxed in VASP too, and there it lies 0.15 eV lower than the closed shell, and so takes its place. Our DFT code then ran HSE06 on both spins, each held at its own structure in r²SCAN. The higher spin's energy is VASP's for the closed shell plus our DFT code's difference, and its atoms' spins are our DFT code's, by Hirshfeld's partition. In HSE06 the triplet at 0 is 0.11 eV lower than the closed shell, and takes its place. That is too near for HSE06 to settle the spin. No state with opposed spins and no net moment was sought.", "Where Zr has a partly filled d or f shell, its levels are less sure, since its structures and spins come from semilocal functionals, and a hybrid too can misplace such a shell. No run was made at a negative charge, since the search stops where PBEsol shows no level of the defect's own for more electrons, so such a state isn't ruled out.", "Each charge's spin was chosen at a k-point that splits degenerate levels, and in PBEsol unless another came close there or a triplet was run as above, so a higher one may be the true one. Only the nearest neighbours are listed, so longer bonds may be left out.", "HSE06 often makes so wide a gap too narrow, by a few tenths of an eV or, in the widest, by over 2 eV, so levels may lie further from one edge or both than is given, and one just inside the true gap may be missed."]}, "run_times": {"this_property": ["Our DFT code, r²SCAN single point (24 atoms, 36 k-points): 18 s on 4 vCPUs (Intel Xeon).", "Our DFT code, HSE06 single point with band energies (24 atoms, 16 k-points, bands at 2 k-points): 95 s on 16 vCPUs (AMD EPYC).", "Our DFT code, r²SCAN single point with band energies (24 atoms, 64 k-points, bands at 4 k-points): 11 s on 16 vCPUs (AMD EPYC).", "Our DFT code, r²SCAN DFPT Γ-point phonons, permittivity and Born charges with their ground state (24 atoms, 36 k-points, further k-points of its own for the field's response): 63 s on 16 vCPUs (AMD EPYC).", "pydefect, finite-size charge corrections, 11 runs: 2 to 3 s each on 4 vCPUs (AMD EPYC), summing to 30 s.", "Our DFT code, r²SCAN relaxation of a supercell's atoms, to compare its spins, 2 runs (96 atoms, 1 k-point): 3.4 min (3 steps) and 14 min (spin-polarised, 7 steps) on 4 vCPUs (Intel Xeon).", "Our DFT code, HSE06 single point of a supercell, to compare its spins, 2 runs (96 atoms, 1 k-point): 8.4 min and 19 min (spin-polarised) on 4 vCPUs (Intel Xeon).", "Its runs, timed or not, include those on the perfect crystal, and the semilocal search for the defect's structures."]}}